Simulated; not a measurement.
{"formula": "C4H12Cl2FeO4", "space_group": "P2_1/c", "property": "orbital make-up of the electronic states", "method": {"name": "r²SCAN+rVV10, with Löwdin's projections of the states", "program": "our DFT code", "known_error": "In our tests on 61 crystals, our DFT code and VASP agreed within 0.05 eV on a centre and 1 point on a share nine times in ten, but another choice of orbitals often changes a share by 10 to 60% of itself, and typically moves a centre by 0.1 eV, or by 0.3 for an early metal's d and 0.7 for a metal's p."}, "notes": ["Our DFT code projects the states on free atoms' orbitals, made orthogonal by Löwdin's method, and our own script averages over energy, so counts and shares are approximate.", "A shell's centre is the mean energy of the middle 80% of its filled states, over all its element's atoms, and its marks are the means around their 10% and 90% points. Its count includes its share of the bonds, so a formally empty shell has one too.", "Energies are from the valence-band top, and states are counted down to −12 eV. A shell may have gaps between its marks, so its centre is a mean and needn't be a level. Weight in a distant band can pull a mark far out, and the centre too.", "The shares of the highest filled and the lowest empty state are means over any states that are degenerate with them. Those within 0.3 eV can differ, since a flatter band nearby can outweigh that state.", "The rest of the states lies in shells that aren't named, such as most elements' outer s, or in no orbital, as between the atoms. Most metals' empty p shells aren't projected on, so their neighbours' counts and shares take in part of that weight.", "The remaining notes are on the crystal's structure and ground state.", "Without a U, the gap in r²SCAN+rVV10 of a compound with moments on an open d shell can be several times too narrow.", "r²SCAN+rVV10 can choose the wrong magnetic order, or give one to a crystal that really has none."], "caution": "Some of these results are doubtful; see the notes after them.", "values": {"filled_shells": {"Fe 3d": {"electrons_per_atom": 6.2, "centre_eV": -3.05, "lower_mark_eV": -5.9, "upper_mark_eV": -0.3}, "H 1s": {"electrons_per_atom": 0.6, "centre_eV": -7.55, "lower_mark_eV": -10.8, "upper_mark_eV": -4.3}, "C 2p": {"electrons_per_atom": 2.7, "centre_eV": -7.28, "lower_mark_eV": -9.9, "upper_mark_eV": -4.3}, "O 2p": {"electrons_per_atom": 4.6, "centre_eV": -6.7, "lower_mark_eV": -10.2, "upper_mark_eV": -3.2}, "Cl 3p": {"electrons_per_atom": 5.6, "centre_eV": -3.79, "lower_mark_eV": -5.1, "upper_mark_eV": -2.9}}, "shares_within_0.3_eV_of_the_valence_band_top_percent": {"Fe 3d": 93, "Cl 3p": 4, "O 2p": 1, "the rest": 1}, "shares_within_0.3_eV_of_the_conduction_band_bottom_percent": {"Fe 3d": 94, "O 2p": 2, "Cl 3p": 1, "H 1s": 1, "the rest": 2}, "shares_of_the_highest_filled_state_percent": {"Fe 3d": 93, "Cl 3p": 4, "O 2p": 1, "the rest": 1}, "shares_of_the_lowest_empty_state_percent": {"Fe 3d": 93, "Cl 3p": 2, "H 1s": 1, "O 2p": 1, "the rest": 3}}, "structure": {"cell": {"a": 6.777, "b": 9.263, "c": 7.947, "beta": 118.72}, "sites": [["Fe", "2a", 0, 0, 0], ["H", "4e", 0.0634, 0.0891, 0.3435], ["H", "4e", 0.1084, 0.5774, 0.858], ["H", "4e", 0.2642, 0.2073, 0.8661], ["H", "4e", 0.3294, 0.5143, 0.223], ["H", "4e", 0.4726, 0.6218, 0.7541], ["H", "4e", 0.4485, 0.704, 0.4487], ["C", "4e", 0.4082, 0.1384, 0.9515], ["C", "4e", 0.4711, 0.0516, 0.8241], ["O", "4e", 0.1178, 0.0106, 0.2935], ["O", "4e", 0.3449, 0.0439, 0.0615], ["Cl", "4e", 0.0638, 0.7389, 0.0274]], "relaxed_in": "r²SCAN+rVV10", "starting_structure": "a measured one from the Crystallography Open Database"}, "ground_state": {"method": "r²SCAN+rVV10", "program": "our DFT code", "energy_above_hull_meV_per_atom": 125, "magnetic_order": "antiferromagnetic"}, "notes_on_the_results": {"notes": ["What a shell has below the lowest energy that is counted, as in the 2s bands of N, O and F, is left out, so its count can be short. That limit may run through a band here, so the marks and centres of H 1s and O 2p may depend on it."]}, "run_times": {"this_property": ["Our DFT code, r²SCAN+rVV10 single point with density of states (46 atoms, 48 k-points, 432-point k-mesh for the density of states, spin-polarised): 3.0 min on 16 vCPUs (AMD EPYC)."]}}